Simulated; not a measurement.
{"formula": "ReP3", "space_group": "Pnma", "property": "Seebeck coefficient against doping and temperature", "of": {"carriers": "holes"}, "method": {"name": "Boltzmann equation at a constant relaxation time, on HSE06's bands with spin–orbit coupling", "program": "The DFT code and BoltzTraP2 26.3.1", "known_error": "In our tests on five undoped semimetals at 300 K, it had the wrong sign in two, and missed the measured coefficients by 8 to 79 μV/K, while it gave another, Fe₂VAl, a false gap of about 1 eV. In later tests with the DFT code on ScAs and WSi₂, whose bands overlap by over 1 eV, it had the right signs, and missed their small coefficients by up to 7 μV/K. In our tests on 16 doped crystals with gaps under 1 eV in r²SCAN, it missed 66 measured coefficients by 20 μV/K in the median, and nine in ten by under 70. Our tests had bands that were fitted to HSE06's levels at fewer k-points. Our checks add no k-points between the lines that a note describes, so a value can occasionally be off by several times what they show, above all where many bands cross near an edge, as in a supercell."}, "notes": ["Each mass is that of one parabolic band with as many holes and the same conductivity or Seebeck coefficient. Those are of the holes alone, and count the undoped crystal's own among them.", "The values without an axis are for grains of all orientations side by side.", "While one sign of carrier conducts, the coefficient depends on how the relaxation time changes with energy, and not on its length. The second set of values has scattering in proportion to the density of states, which in doped crystals missed measurements by more, nearly always falling short, and sometimes had the wrong sign.", "Doping only moves the Fermi level in the static crystal's bands, which is crude at 10²¹ per cm³. Phonon drag and polarons are left out, and whether the crystal can be so doped or so heated isn't calculated.", "The remaining notes are on the crystal's structure and ground state.", "The ground state's two gaps alone don't show whether spin–orbit coupling has inverted the bands.", "With spin–orbit coupling a gap in r²SCAN is usually too narrow, unless the bands are inverted, so it needn't be nearer the real one than the gap without."], "caution": "Some of these results are doubtful; see the notes after them.", "structure": {"cell": {"a": 15.386, "b": 3.147, "c": 5.13}, "sites": [["Re", "4c", 0.1502, 0.25, 0.1505], ["P", "4c", 0.0129, 0.25, 0.3536], ["P", "4c", 0.2934, 0.25, 0.9789], ["P", "4c", 0.3821, 0.25, 0.323]], "relaxed_in": "r²SCAN", "starting_structure": "a calculated one from the Materials Project"}, "values": {"net_doping_per_cm3": [1e+18, 1e+19, 1e+20, 1e+21], "seebeck_coefficient_microvolt_per_K": {"300 K": [370, 190, 86, 36], "600 K": [197, 311, 165, 72], "900 K": [-16, 143, 224, 108]}, "seebeck_coefficient_with_scattering_by_density_of_states_microvolt_per_K": {"300 K": [295, 112, 4, 8], "600 K": [232, 206, 53, 14], "900 K": [90, 153, 105, 25]}, "seebeck_coefficient_by_axis_microvolt_per_K": {"a": {"300 K": [364, 183, 67, 9], "600 K": [155, 279, 124, 25], "900 K": [-20, 114, 169, 56]}, "b": {"300 K": [354, 174, 106, 50], "600 K": [210, 336, 212, 96], "900 K": [-92, 113, 276, 136]}, "c": {"300 K": [393, 214, 101, 36], "600 K": [248, 336, 180, 71], "900 K": [47, 195, 236, 104]}}, "conductivity_over_relaxation_time_1e18_per_ohm_m_s": {"300 K": [0.064, 0.58, 3.6, 19], "600 K": [0.084, 0.4, 3.1, 18], "900 K": [0.51, 0.58, 2.6, 17]}, "conductivity_over_relaxation_time_by_axis_1e18_per_ohm_m_s": {"a": {"300 K": [0.099, 0.88, 4.9, 11], "600 K": [0.12, 0.54, 3.7, 10], "900 K": [0.59, 0.66, 2.7, 9.8]}, "b": {"300 K": [0.039, 0.33, 1.8, 22], "600 K": [0.048, 0.24, 2.0, 21], "900 K": [0.41, 0.44, 2.0, 20]}, "c": {"300 K": [0.054, 0.52, 4.2, 25], "600 K": [0.084, 0.42, 3.7, 24], "900 K": [0.53, 0.64, 3.2, 22]}}, "undoped_seebeck_coefficient_microvolt_per_K": {"300 K": 13, "600 K": -20, "900 K": -37}, "undoped_seebeck_coefficient_with_scattering_by_density_of_states_microvolt_per_K": {"300 K": 257, "600 K": 116, "900 K": 80}, "undoped_seebeck_coefficient_by_axis_microvolt_per_K": {"a": {"300 K": -79, "600 K": -52, "900 K": -37}, "b": {"300 K": 320, "600 K": -31, "900 K": -117}, "c": {"300 K": 40, "600 K": 36, "900 K": 26}}, "undoped_conductivity_over_relaxation_time_1e18_per_ohm_m_s": {"300 K": 0.0006, "600 K": 0.073, "900 K": 0.51}, "undoped_conductivity_over_relaxation_time_by_axis_1e18_per_ohm_m_s": {"a": {"300 K": 0.001, "600 K": 0.11, "900 K": 0.59}, "b": {"300 K": 0.00027, "600 K": 0.041, "900 K": 0.41}, "c": {"300 K": 0.00049, "600 K": 0.07, "900 K": 0.52}}, "undoped_carriers_of_each_sign_per_cm3": {"300 K": 4900000000000000.0, "600 K": 9.2e+17, "900 K": 8.8e+18}, "fermi_level_below_the_valence_band_top_eV": {"300 K": [-0.05, 0.02, 0.13, 0.35], "600 K": [-0.15, -0.05, 0.1, 0.33], "900 K": [-0.16, -0.12, 0.04, 0.31]}, "conductivity_mass_in_electron_masses": {"300 K": [0.44, 0.49, 0.77, 1.5], "600 K": [0.69, 0.72, 0.91, 1.5], "900 K": [0.97, 0.98, 1.1, 1.6]}, "seebeck_mass_in_electron_masses": {"300 K": [0.38, 0.41, 0.65, 1.2], "600 K": [0.58, 0.6, 0.76, 1.2], "900 K": [0.8, 0.8, 0.9, 1.3]}, "highest_power_factor_over_relaxation_time_1e10_W_per_m_K2_s": {"300 K": 2.9, "600 K": 9.9, "900 K": 20}, "doping_at_that_power_factor_per_cm3": {"300 K": 2e+20, "600 K": 5e+20, "900 K": 1e+21}, "seebeck_coefficient_at_that_power_factor_microvolt_per_K": {"300 K": 67, "600 K": 98, "900 K": 108}, "with_a_coefficient_of_at_least_100_microvolt_per_K": {"highest_power_factor_over_relaxation_time_1e10_W_per_m_K2_s": {"300 K": 2.6, "600 K": 9.9}, "doping_at_that_power_factor_per_cm3": {"300 K": 6e+19, "600 K": 4e+20}, "seebeck_coefficient_at_that_power_factor_microvolt_per_K": {"300 K": 100, "600 K": 101}}, "gap_of_these_bands_eV": 0.39}, "ground_state": {"method": "r²SCAN", "program": "dft", "energy_above_hull_meV_per_atom": 13, "magnetic_order": "none"}, "notes_on_the_results": {"notes": ["HSE06's levels were calculated at every k-point. A rough fit to them, from r²SCAN's bands, served only to choose the first of those k-points.", "The bands have a gap of 0.39 eV, against a gap of 0.11 eV in r²SCAN with spin–orbit coupling.", "The sums count the calculated bands' states within 1.2 eV of the band edges, with BoltzTraP2's limit on the Fermi function's argument (fd._FD_XMAX) set to 60. For the second set, our script finds the mean squared velocity at each energy in bins of 0.005 meV, on up to eight randomly shifted k-meshes.", "BoltzTraP2 interpolated the bands from 561 k-points that symmetry leaves distinct, and misses further points near the edges by about 1 meV. The crystal's lattice planes lie up to 15.4 Å apart, so each k-point near a band edge was put on a line of 16 across the zone, at right angles to those planes. As a check, the sums were repeated with lines of half as many, and with a Fourier series that is smoother from one line to the next, each time with other random shifts. That changes the given tables of Seebeck coefficients and conductivities by 3% or less, with a coefficient's size taken as at least 86 μV/K and at most 500.", "The undoped crystal's own electrons and holes change the coefficient by 10 μV/K or more up to 10¹⁸ per cm³ at 600 K and up to 10¹⁹ at 900 K, and the second set's often at heavier doping and lower temperature too. Those values, of which some even have their sign reversed, hang on the gap, and on giving electrons and holes the same relaxation time.", "The undoped values hang on the gap, and the coefficient above all on the assumption that electrons and holes have the same relaxation time. At 600 and 900 K the two sets disagree even in its sign, so the bands alone don't settle it. At 300 K they hold only for a perfect crystal, since a real one's defects can outnumber so few carriers.", "The highest power factor is sought among the dopings of 10¹⁷ to 10²¹ per cm³ that give the coefficient the carriers' own sign, and leave the Fermi level within 0.5 eV of the gap. At 900 K it is still rising at one of those limits. At 300 and 600 K its coefficient is under 100 μV/K in size, so the carriers' own conduction of heat would leave a poor thermoelectric.", "The remaining notes are on the crystal's structure and ground state.", "In r²SCAN, a gap as narrow as this crystal's is often half the real one, or less."]}, "run_times": {"this_property": ["r²SCAN+SOC single point with band energies, 8 runs (16 atoms, 80 k-points): from 16 s (bands at 4 k-points) to 55 s (bands at 106 k-points) on 16 vCPUs, summing to 3.9 min.", "Gaussian-process model of a hybrid's correction to the bands, 4 runs: 1 to 2 s each on 4 vCPUs (AMD EPYC), summing to 5 s.", "HSE06+SOC single point with band energies, 3 runs (16 atoms, 18 k-points, light settings): from 85 s (bands at 12 k-points) to 2.9 min (bands at 18 k-points) on 16 vCPUs, summing to 6.0 min.", "HSE06+SOC single point with band energies, 5 runs (16 atoms, 18 k-points, light settings): from 15 min to 30 min (both of those: bands at 134 k-points) on 16 vCPUs (Intel Xeon), summing to 2.0 h.", "BoltzTraP2, band interpolation and Boltzmann transport, 3 runs (16 atoms, 9 bands): from 30 s to 42 s (both of those: 561 irreducible k-points) on 4 vCPUs (Intel Xeon), summing to 1.8 min.", "Together these used 35 vCPU-hours."]}}